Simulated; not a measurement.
{"formula": "Ru2CrGe", "space_group": "Fm-3m", "property": "effective masses", "method": {"name": "r²SCAN without spin–orbit coupling or phonons, as the bare bands' conductivity masses, averaged over each edge's carriers at 300 K", "program": "The DFT code and BoltzTraP2 26.3.1", "known_error": "We have no test on magnets, whose masses depend strongly on the functional."}, "notes": ["The distance to the next band is the least at one k-point, among the states within 0.1 eV of the edge.", "The masses are averaged over magnetic domains.", "The moments are held in their order, which a real crystal may have lost at 300 K. Another order, even of nearly the same energy, can halve or double a heavy mass.", "The magnetic cell is 4 times as large as the crystal's primitive cell. That folds the bands, so the next band can be the same one, brought from another wavevector.", "The remaining notes are on the crystal's structure and ground state.", "r²SCAN can choose the wrong magnetic order, or give one to a crystal that really has none."], "caution": "Some of these results are doubtful; see the notes after them.", "values": {"electron_mass_mₑ": 2.2, "electron_density_of_states_mass_mₑ": 6.2, "effective_density_of_conduction_states_at_300_K_per_cm3": 3.8e+20, "distance_to_the_next_conduction_band_of_its_spin_eV": 0.0, "hole_mass_mₑ": 0.33, "hole_density_of_states_mass_mₑ": 0.32, "effective_density_of_valence_states_at_300_K_per_cm3": 4.6e+18, "distance_to_the_next_valence_band_of_its_spin_eV": 0.11}, "structure": {"cell": {"a": 5.964}, "sites": [["Ru", "8c", 0.25, 0.25, 0.25], ["Cr", "4a", 0, 0, 0], ["Ge", "4b", 0.5, 0.5, 0.5]], "relaxed_in": "r²SCAN", "starting_structure": "a calculated one from the Materials Project"}, "ground_state": {"method": "r²SCAN", "program": "dft", "energy_above_hull_meV_per_atom": 0, "magnetic_order": "antiferromagnetic"}, "notes_on_the_results": {"notes": ["The gap of these bands, 0.13 eV, is well under HSE06's, 0.35, but HSE06 can overstate the gaps of such compounds, so either may be the nearer.", "The real crystal may be a metal, without these band edges.", "The remaining notes are on the crystal's structure and ground state.", "Calculated moments can open a gap as narrow as this crystal's in one that is really a metal, as r²SCAN's do in TaSe₂, though a real gap may also be wider."]}, "run_times": {"this_property": ["r²SCAN single point with band energies, 7 runs (16 atoms, 1,024 k-points, spin-polarised): from 23 s (bands at 1 k-point) to 55 s (bands at 248 k-points) on 16 vCPUs (AMD EPYC), summing to 5.0 min.", "BoltzTraP2, band interpolation and Boltzmann transport (16 atoms, 18 bands, 530 irreducible k-points): 23 s on 4 vCPUs (AMD EPYC).", "Together these used 82 vCPU-minutes."]}}